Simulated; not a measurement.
{"formula": "SrCa2VF8", "space_group": "P2/m", "property": "magnetic ordering temperature, exchange couplings and magnons", "method": {"name": "r²SCAN+U (U = 1 eV on V) fit to collinear orders' energies, with a classical Monte Carlo", "program": "The DFT code and UppASD 6.0.2", "known_error": "On oxides and fluorides with a U it was mostly too low, and came within a quarter of the measured ordering temperature for 7 of 9 in our first test but only 1 of 11 in a second, where it gave 0.1 to 2 times the measured one, and it was far too high for a ferromagnetic iodide."}, "notes": ["These values belong to the calculated collinear order, which may well not be the real one, and another order would have others.", "The couplings are from the energies of collinear orders, with the relaxed crystal held. 14 runs were made, in cells of up to 24 atoms. The k-meshes have 24 to 36 points.", "The model leaves out anisotropy, which can hold a collinear order against a small gain.", "The Curie–Weiss temperature is much rougher than an ordering temperature, and can have the wrong sign where couplings compete.", "A coupling's neighbours are the number of such pairs that an atom of its first site has, on average.", "With the same couplings, quantum spins S would have mean-field and Curie–Weiss temperatures (S + 1)/S times as large as these classical ones.", "With a U the couplings and magnons may still be too strong. Classical spins order too low, which can hide that in the temperature.", "The remaining notes are on the crystal's structure and ground state.", "In our tests on five chlorides and bromides, the gap in r²SCAN with a U was up to 1.5 eV too narrow. We have tested no fluoride, whose gap may be several eV too narrow.", "r²SCAN+U can choose the wrong magnetic order, or give one to a crystal that really has none."], "caution": "Some of these results are doubtful; see the notes after them.", "structure": {"cell": {"a": 4.028, "b": 7.521, "c": 5.43, "beta": 93.95}, "sites": [["Sr", "1a", 0, 0, 0], ["Ca", "2l", 0.5, 0.2627, 0.5], ["V", "1b", 0, 0.5, 0], ["F", "2m", 0.4947, 0, 0.7372], ["F", "2n", 0.4384, 0.5, 0.2399], ["F", "4o", 0.0368, 0.2738, 0.7506]], "relaxed_in": "r²SCAN+U (U = 1 eV on V)", "starting_structure": "a calculated one from the Alexandria database"}, "values": {"curie_temperature_K": null, "mean_field_temperature_K": null, "curie_weiss_temperature_K": -0.91, "model_keeps_the_order": false, "magnon_bandwidth_meV": null, "mean_spins_with_what_they_induce_μB": {"V": 3.0}, "chief_couplings": [{"pair": "V–V", "distance_Å": 4.03, "neighbours": 2, "J_meV": -0.11}, {"pair": "V–V", "distance_Å": 5.43, "neighbours": 2, "J_meV": -0.01}, {"pair": "V–V", "distance_Å": 6.53, "neighbours": 2, "J_meV": -0.01}, {"pair": "V–V", "distance_Å": 7.52, "neighbours": 2, "J_meV": 0.0}]}, "ground_state": {"method": "r²SCAN+U", "program": "dft", "energy_above_hull_meV_per_atom": 63, "magnetic_order": "ferromagnetic", "kind_of_order_is_decided_in_this_method": false}, "notes_on_the_results": {"notes": ["They are fitted to E = −Σ J e·e over pairs of unit vectors, so a positive J favours parallel spins. There are 4 couplings, out to 7.5 Å, which take in those of longer bonds. The fit has no separate term for one bond within that reach, at 6.98 Å, so its coupling is either missing or taken in by others. The model lacks a coupling between spins two steps apart along a row of neighbours, at 8.1 Å, which no order in a merely doubled cell can show. The fit misses the energies by 0.00 meV per spin, where those energies span 0.23 meV per spin. One of the orders lies 0.23 meV per spin below the calculated order.", "All of one atom's couplings add up to: V −0.24 meV.", "Cooled in UppASD, the model ends in another collinear order, 0.23 meV per spin below this order. In that state the V–V pairs at 4.03 Å that are parallel in this order have a mean cosine of −1.00, and the V–V pairs at 5.43 Å that are parallel in this order have a mean cosine of −1.00.", "In a classical Monte Carlo (UppASD) the cooled state orders at 0.08 K, against 0.83 K in mean field. Since that state isn't the collinear order that was calculated, neither of its temperatures is given as a value. In one direction the order has next to no stiffness, so the Monte Carlo's figure depends much on the shape of the sample that was simulated, and isn't given as a value.", "The remaining notes are on the crystal's structure and ground state.", "The magnetic order is undecided, since the lowest states are too close to rank with confidence.", "The gap depends on the order: in r²SCAN+U and on the same k-points, another state, with opposed spins and no net moment, has a gap that is 0.30 eV wider."]}, "run_times": {"this_property": ["r²SCAN+U single point, 8 runs (24 atoms, spin-polarised): from 21 s (24 k-points) to 29 s (32 k-points) on 4 vCPUs (AMD EPYC), summing to 3.3 min.", "r²SCAN+U single point, 6 runs (24 atoms, 36 k-points, spin-polarised): 8 to 13 s each on 16 vCPUs (AMD EPYC), summing to 62 s.", "UppASD, classical Heisenberg Monte Carlo temperature scan with the model's ground state (1 spin and 4 couplings per cell, supercells of some thousands of spins): 36 s on 16 vCPUs (AMD EPYC).", "Together these used 39 vCPU-minutes."]}}